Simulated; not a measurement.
{"formula": "RaAl(BO3)F2", "space_group": "P-62c", "property": "electric field gradients and quadrupole couplings", "method": {"name": "r²SCAN", "program": "dft", "known_error": "In our tests on 74 crystals, 83 quadrupole couplings of various elements lay typically 10% from the measured ones, and within 25% four times in five, though small ones can be far off."}, "notes": ["The gradients are for atoms at rest. Vzz is the tensor's principal value of largest size. A coupling is the size of eQVzz/h, for the isotope's tabulated quadrupole moment Q (Stone, IAEA, INDC(NDS)-0833, 2021).", "We haven't compared a gradient at Ra with measurement, so the known error doesn't cover it.", "The values leave out spin–orbit coupling.", "The remaining notes are on the crystal's structure and ground state.", "Nearly all the compounds of Ra from which the hull is built are copies of like elements' compounds, so a missing competing phase is likelier than usual.", "The gap in r²SCAN is typically 20 to 30% too narrow, by our tests."], "values": {"sites": {"Ra": {"Vzz_1e21_V_per_m2": -1.14, "asymmetry": 0.0}, "Al": {"Vzz_1e21_V_per_m2": 1.65, "asymmetry": 0.0, "Vzz_axis": "along c (towards a neighbouring F)", "isotope": "27Al", "quadrupole_coupling_size_MHz": 5.84, "highest_NQR_line_MHz": 1.75}, "B": {"Vzz_1e21_V_per_m2": 2.53, "asymmetry": 0.0, "isotope": "11B", "quadrupole_coupling_size_MHz": 2.48, "highest_NQR_line_MHz": 1.24}, "O": {"Vzz_1e21_V_per_m2": 6.71, "asymmetry": 0.31, "isotope": "17O", "quadrupole_coupling_size_MHz": 4.15, "highest_NQR_line_MHz": 1.22}, "F": {"Vzz_1e21_V_per_m2": 4.88, "asymmetry": 0.0}}}, "structure": {"cell": {"a": 4.945, "c": 9.661}, "sites": [["Ra", "2a", 0, 0, 0], ["Al", "2c", "1/3", "2/3", 0.25], ["B", "2d", "2/3", "1/3", 0.25], ["O", "6h", 0.3908, 0.054, 0.25], ["F", "4f", "1/3", "2/3", 0.059]], "relaxed_in": "r²SCAN", "starting_structure": "a guess, made by putting other elements into another crystal's structure, with its cell estimated from like compounds, by learned potentials and a fit to DFT's volumes"}, "ground_state": {"method": "r²SCAN", "program": "dft", "energy_above_hull_meV_per_atom": 0, "magnetic_order": "none"}, "notes_on_the_results": {"notes": ["By Löwdin's projections, Al's p orbital along the axis of Vzz holds 0.38 electrons, and the two across it 0.39 each on average. These counts move charge from anions to cations, so they compare only between sites with like neighbours, and to about 0.03 electron. In our tests an imbalance of under 0.2 electron followed the gradient poorly."]}, "run_times": {"this_property": ["r²SCAN single point with electric field gradients (16 atoms, 256 k-points): 25 s on 4 vCPUs (Intel Xeon).", "r²SCAN single point (16 atoms, 256 k-points): 31 s on 4 vCPUs (Intel Xeon).", "Together these used 3.7 vCPU-minutes."]}}